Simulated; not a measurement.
{"formula": "Cs3Cd2Cl4F3", "space_group": "Imm2", "property": "refractive index and optical absorption", "method": {"name": "r²SCAN+rVV10 by independent particles, moved to HSE06's gap, without excitons, local fields, phonons or spin–orbit coupling", "program": "dft", "known_error": "In our tests on 54 crystals with direct gaps over 1.2 eV, it missed the refractive index measured below the gap by 3% on average, while Abbe numbers were about a quarter too high, and absorption near the edge was often only half the measured."}, "notes": ["The onsets rest on HSE06's gap, which is too narrow in such halides, and leave out excitons, which lower a real edge and so take back part of that error. In our tests on five, that gap lay from 1.5 eV under the measured edge of absorption to 0.3 above it.", "The remaining notes are on the crystal's structure and ground state.", "The gap of a halide in r²SCAN+rVV10 is typically 25 to 35% too narrow, by our tests."], "structure": {"cell": {"a": 4.504, "b": 26.572, "c": 5.227}, "sites": [["Cs", "2a", 0, 0, 0], ["Cs", "4d", 0, 0.1843, 0.0452], ["Cd", "4d", 0, 0.4157, 0.0436], ["Cl", "4d", 0, 0.3152, 0.0458], ["Cl", "4d", 0, 0.4091, 0.5469], ["F", "2b", 0, 0.5, 0.059], ["F", "4d", 0, 0.082, 0.5504]], "relaxed_in": "r²SCAN+rVV10", "starting_structure": "a calculated one from the Alexandria database"}, "values": {"refractive_index_at_long_wavelengths": 1.67, "electronic_permittivity": 2.79, "refractive_index_at_589_nm": 1.69, "refractive_index_at_589_nm_by_polarisation": {"along a": 1.66, "along b": 1.7, "along c": 1.72}, "birefringence_at_long_wavelengths": 0.046, "birefringence_at_589_nm": 0.051, "abbe_number": 46, "onset_of_direct_absorption_at_1_per_μm_eV": 5.24, "onset_above_band_gap_eV": 0.54, "onset_of_direct_absorption_at_10_per_μm_eV": 6.39, "direct_absorption_at_589_nm_per_μm": 0, "efficiency_of_an_ideal_solar_cell_0.5_μm_thick_by_direct_absorption_percent": 0.0}, "ground_state": {"method": "r²SCAN+rVV10", "program": "dft", "energy_above_hull_meV_per_atom": 48, "magnetic_order": "none"}, "notes_on_the_results": {"notes": ["Every transition is moved up by 0.91 eV, which makes the least direct gap 5.06 eV, as in HSE06. The band gap in HSE06 is 4.70 eV, and without phonons nothing is absorbed between the two.", "The transition across r²SCAN+rVV10's least direct gap, at Γ, is weak: its Kane energy 2|p|²/m is 0.73 eV, as a mean over polarisations (0.60 along a, 0.00 along b and 1.6 along c). That is summed over the 4 transitions within about 0.03 eV of the lowest. The first transition at that point whose mean Kane energy is 1 eV or more lies 0.28 eV higher.", "Some polarisation reaches 1 per μm at 5.14 eV, and at 5.47 eV all of them do, a spread of 0.33 eV. By axis, it is first reached at 5.47 eV along a, 5.34 eV along b and 5.14 eV along c.", "Up to 12 eV, the mean ε₂, smoothed by 0.1 eV, has peaks of 2.1 at 8.2 eV and 3.3 at 11.0 eV."]}, "run_times": {"this_property": ["HSE06 single point with band energies (12 atoms, 25 k-points, bands at 6 k-points): 33 s on 16 vCPUs (Intel Xeon).", "r²SCAN+rVV10 single point with independent-particle optics (12 atoms, 64 k-points, 115 bands, k·p interpolation between the k-points): 86 s on 4 vCPUs (Intel Xeon).", "r²SCAN+rVV10 single point with independent-particle optics (12 atoms, 64 k-points, 1 k-point for the optics, 29 empty bands): 73 s on 4 vCPUs (Intel Xeon).", "Together these used 19 vCPU-minutes."]}}